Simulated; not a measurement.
{"series": "Aluminides of one structure (L12) with 75% Al", "what_changes": "the metal", "about": "These values are gathered from the members' own records, and the series may have further members that aren't given here. A pair of members is compared in the methods that have both. The methods disagree on it if two put it in opposite orders, each by more than any stated margin, and it's otherwise too close to tell if one is within that margin. Signs are counted likewise. A percentage is null where the mean size is within the margin. Agreement between methods doesn't show that they're right.", "quantities": [{"quantity": "the mean ρλ at 295 K, in 1e-16 Ω m²", "methods_and_checks": ["Plane-wave PAW DFT in our DFT code, on perfect crystals, each at its functional's own 0 K lattice."], "members": [{"member": "Cu (fcc), as the reference", "r²SCAN": 6.57, "PBEsol": 6.52, "RPBE": 6.92, "r²SCAN with spin–orbit coupling": 6.58, "LAK": 6.59, "TASK": 6.57, "HSE06": 6.58, "r²SCAN in VASP": 6.57}, {"member": "Al3Li (L12)", "r²SCAN": 8.17, "PBEsol": 7.97, "RPBE": 8.17, "r²SCAN with spin–orbit coupling": 8.16, "LAK": 8.34, "TASK": 8.71, "HSE06": 8.26}, {"member": "Al3Lu (L12)", "r²SCAN": 13.2, "PBEsol": 12.6, "RPBE": 12.5, "r²SCAN with spin–orbit coupling": 13.3, "LAK": 13.3, "TASK": 13.8, "HSE06": 13.2}, {"member": "Al3Sc (L12)", "r²SCAN": 13.2, "PBEsol": 13.1, "RPBE": 13.4, "r²SCAN with spin–orbit coupling": 13.2, "LAK": 13.2, "TASK": 13.5, "HSE06": 13.3, "r²SCAN in VASP": 13.1}, {"member": "Al3Zr (L12)", "r²SCAN": 9.72, "PBEsol": 9.48, "RPBE": 9.71, "r²SCAN with spin–orbit coupling": 9.73, "LAK": 9.78, "TASK": 10.2, "HSE06": 9.81}], "agreement": {"margin": 0.05, "PBEsol against r²SCAN": {"on_each_member's_sign": {"agree": 5, "disagree": 0}, "on_each_pair's_order": {"agree": 9, "disagree": 0, "too_close_to_tell": 1}, "mean_difference": -0.238, "mean_absolute_difference_as_percent_of_the_mean_size": 2.3, "mean_absolute_difference_in_changes_between_members_as_percent_of_their_mean_size": 6.8}, "RPBE against r²SCAN": {"on_each_member's_sign": {"agree": 5, "disagree": 0}, "on_each_pair's_order": {"agree": 9, "disagree": 0, "too_close_to_tell": 1}, "mean_difference": -0.032, "mean_absolute_difference_as_percent_of_the_mean_size": 2.5, "mean_absolute_difference_in_changes_between_members_as_percent_of_their_mean_size": 12.6}, "r²SCAN with spin–orbit coupling against r²SCAN": {"on_each_member's_sign": {"agree": 5, "disagree": 0}, "on_each_pair's_order": {"agree": 9, "disagree": 0, "too_close_to_tell": 1}, "mean_difference": 0.022, "mean_absolute_difference_as_percent_of_the_mean_size": 0.3, "mean_absolute_difference_in_changes_between_members_as_percent_of_their_mean_size": 1.3}, "LAK against r²SCAN": {"on_each_member's_sign": {"agree": 5, "disagree": 0}, "on_each_pair's_order": {"agree": 9, "disagree": 0, "too_close_to_tell": 1}, "mean_difference": 0.07, "mean_absolute_difference_as_percent_of_the_mean_size": 0.7, "mean_absolute_difference_in_changes_between_members_as_percent_of_their_mean_size": 2.3}, "TASK against r²SCAN": {"on_each_member's_sign": {"agree": 5, "disagree": 0}, "on_each_pair's_order": {"agree": 9, "disagree": 0, "too_close_to_tell": 1}, "mean_difference": 0.384, "mean_absolute_difference_as_percent_of_the_mean_size": 3.8, "mean_absolute_difference_in_changes_between_members_as_percent_of_their_mean_size": 7.9}, "HSE06 against r²SCAN": {"on_each_member's_sign": {"agree": 5, "disagree": 0}, "on_each_pair's_order": {"agree": 9, "disagree": 0, "too_close_to_tell": 1}, "mean_difference": 0.058, "mean_absolute_difference_as_percent_of_the_mean_size": 0.6, "mean_absolute_difference_in_changes_between_members_as_percent_of_their_mean_size": 1.5}, "r²SCAN in VASP against r²SCAN": {"on_each_member's_sign": {"agree": 2, "disagree": 0}, "on_each_pair's_order": {"agree": 1, "disagree": 0}, "mean_difference": -0.05, "mean_absolute_difference_as_percent_of_the_mean_size": 0.5, "mean_absolute_difference_in_changes_between_members_as_percent_of_their_mean_size": 1.5}}}, {"quantity": "the bulk's mean phonon-limited resistivity at 295 K, in µΩ cm", "methods_and_checks": [{"for": ["Cu (fcc), as the reference"], "about": "Plane-wave PAW DFT in our DFT code, on perfect crystals, each at its functional's own 0 K lattice. The linearised Boltzmann equation was solved with harmonic phonons and their couplings from density-functional perturbation theory. It leaves out thermal expansion, anharmonicity, defects, and scattering by other electrons or by spins. A mean resistivity is that of the mean conductivity. A mean free path is the Fermi surface's ρλ over the resistivity, unless it's weighted by the current. This method passed its lab check on elemental metals. At room temperature the main method differed from the measured phonon-limited resistivities of 7 nonmagnetic cubic metals by 8% on average (6 too low), and gave no value for one hexagonal one. In the one magnet, whose scattering by spins it leaves out, it was 55% too low. It differed from less certain values for Ru by 13% on average (all too low)."}, {"for": ["Al3Li (L12)", "Al3Lu (L12)", "Al3Sc (L12)", "Al3Zr (L12)"], "about": "Plane-wave PAW DFT in our DFT code, on perfect crystals, each at its functional's own 0 K lattice. The linearised Boltzmann equation was solved with harmonic phonons and their couplings from density-functional perturbation theory. It leaves out thermal expansion, anharmonicity, defects, and scattering by other electrons or by spins. A mean resistivity is that of the mean conductivity. A mean free path is the Fermi surface's ρλ over the resistivity, unless it's weighted by the current. This method missed its lab check. At room temperature the main method differed from the measured phonon-limited resistivities of 10 compounds by a factor of 1.6 on average (7 too low). Studies of one compound can differ by 70%. It differed from 16 less certain values, most of which include defects' resistance, by a factor of 1.9 on average (15 too low)."}], "members": [{"member": "Cu (fcc), as the reference", "r²SCAN": 1.66, "PBEsol": 1.62, "RPBE": 1.87}, {"member": "Al3Li (L12)", "r²SCAN": 4.58, "PBEsol": 4.67, "RPBE": 5.04}, {"member": "Al3Lu (L12)", "r²SCAN": 6.77, "PBEsol": 7.37, "RPBE": 9.11, "r²SCAN with spin–orbit coupling": 6.94}, {"member": "Al3Sc (L12)", "r²SCAN": 6.12, "PBEsol": 6.18, "RPBE": 7.23}, {"member": "Al3Zr (L12)", "r²SCAN": 9.81, "PBEsol": 9.11, "RPBE": 10.3, "r²SCAN with spin–orbit coupling": 9.87}], "agreement": {"margin": 0.05, "PBEsol against r²SCAN": {"on_each_member's_sign": {"agree": 5, "disagree": 0}, "on_each_pair's_order": {"agree": 10, "disagree": 0}, "mean_difference": 0.002, "mean_absolute_difference_as_percent_of_the_mean_size": 5.1, "mean_absolute_difference_in_changes_between_members_as_percent_of_their_mean_size": 14.8}, "RPBE against r²SCAN": {"on_each_member's_sign": {"agree": 5, "disagree": 0}, "on_each_pair's_order": {"agree": 10, "disagree": 0}, "mean_difference": 0.922, "mean_absolute_difference_as_percent_of_the_mean_size": 15.9, "mean_absolute_difference_in_changes_between_members_as_percent_of_their_mean_size": 26.6}, "r²SCAN with spin–orbit coupling against r²SCAN": {"on_each_member's_sign": {"agree": 2, "disagree": 0}, "on_each_pair's_order": {"agree": 1, "disagree": 0}, "mean_difference": 0.115, "mean_absolute_difference_as_percent_of_the_mean_size": 1.4, "mean_absolute_difference_in_changes_between_members_as_percent_of_their_mean_size": 3.6}}}, {"quantity": "the mean resistivity of a 10 nm square line with diffuse walls at 295 K, in µΩ cm", "methods_and_checks": ["Plane-wave PAW DFT in our DFT code, on perfect crystals, each at its functional's own 0 K lattice. Each film or square line is a flawless single crystal at 295 K, with the bulk's bands, and with walls that are assumed to scatter every electron diffusely. Grain boundaries, liners, surface states and confinement are left out, so the narrowest widths only show that model's limit. It's solved in the relaxation-time approximation, in which each state takes the transport time of the nearest patch of the Fermi surface in the bulk's full Boltzmann solution for scattering by phonons. A mean is over 192 evenly spread orientations, as for long grains in series. This model passed its lab check on elemental metals' films. With diffuse faces the main method differed from 16 measured rises in resistivity of thin single-crystal films, of 6 elemental metals and nearly all from one laboratory, by 39% on average (12 too low), where our limit for passing is 50%, and gave about half of the one magnet's. It differed from 12 less certain values by a factor of 1.5 on average. An earlier study of this model missed a stricter limit on more films. Lines are unchecked. No compound has a firm check."], "members": [{"member": "Cu (fcc), as the reference", "r²SCAN": 8.12, "PBEsol": 8.03, "RPBE": 8.68}, {"member": "Al3Li (L12)", "r²SCAN": 12.6, "PBEsol": 12.5, "RPBE": 13.0}, {"member": "Al3Lu (L12)", "r²SCAN": 19.7, "PBEsol": 19.8, "RPBE": 21.4, "r²SCAN with spin–orbit coupling": 19.9}, {"member": "Al3Sc (L12)", "r²SCAN": 18.9, "PBEsol": 18.9, "RPBE": 20.2}, {"member": "Al3Zr (L12)", "r²SCAN": 19.1, "PBEsol": 18.2, "RPBE": 19.6, "r²SCAN with spin–orbit coupling": 19.1}], "agreement": {"margin": 0.2, "PBEsol against r²SCAN": {"on_each_member's_sign": {"agree": 5, "disagree": 0}, "on_each_pair's_order": {"agree": 9, "disagree": 0, "too_close_to_tell": 1}, "mean_difference": -0.198, "mean_absolute_difference_as_percent_of_the_mean_size": 1.5, "mean_absolute_difference_in_changes_between_members_as_percent_of_their_mean_size": 7.1}, "RPBE against r²SCAN": {"on_each_member's_sign": {"agree": 5, "disagree": 0}, "on_each_pair's_order": {"agree": 9, "disagree": 0, "too_close_to_tell": 1}, "mean_difference": 0.892, "mean_absolute_difference_as_percent_of_the_mean_size": 5.7, "mean_absolute_difference_in_changes_between_members_as_percent_of_their_mean_size": 11.5}, "r²SCAN with spin–orbit coupling against r²SCAN": {"on_each_member's_sign": {"agree": 2, "disagree": 0}, "on_each_pair's_order": {"agree": 1, "disagree": 0}, "mean_difference": 0.1, "mean_absolute_difference_as_percent_of_the_mean_size": 0.5, "mean_absolute_difference_in_changes_between_members_as_percent_of_their_mean_size": 33.3}}}]}